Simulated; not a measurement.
{"step": "IrF6* + Si(CH3)3* → IrF5* + SiF(CH3)3*", "face": "Ir(111)", "about": "Part of a network of reactions for the thermal atomic layer deposition of Ir on itself. The slab was cut from the crystal at rev-vdW-DF2's lattice (a = 3.859 Å), and is 11.1 Å thick, with its lowest 67% of atoms held. In rev-vdW-DF2's tests of this slab with Cl, CO and an adatom, a finer k-mesh than the energies' moved an energy of adsorption by up to 0.02 eV (1.0%), a wider cell (where the site was the same) by 0.05 eV (2.3%), and more held layers by 0.06 eV (2.9%), where the percentages are of those energies' mean size.", "method": "Plane-wave PAW DFT in our DFT code. rev-vdW-DF2 made the structures and vibrations, from starts that learned potentials proposed, and r²SCAN+rVV10, optB88-vdW and RPBE are single points on those structures. optB88-vdW is close kin to rev-vdW-DF2, so their agreement shows little, and RPBE has no dispersion, so it binds large fragments too weakly. A star marks what is adsorbed. Each fragment is alone in its cell on a clean face, where a film that grows is crowded and rough. Energies are electronic, with no zero-point energy unless they say so. The slab is Ir96, with its lowest 64 atoms held, in a cell of 1.03 nm² by 27.5 Å, with a dipole correction. Its k-mesh is 2×2 shifted for structures and 3×3 shifted for energies, which are extrapolated from a Gaussian smearing of 0.2 eV. Each energy had a search for lower electronic states. rev-vdW-DF2's also tested for a magnet, and the other methods have spin only where it found one. Reactants and products are each at their lowest found, and apart, from runs that aren't among those timed here. For a metal complex that any cycle doses, a whole silane, H2, O2, O3 and N2O, that is only among the forms in which it lands from the gas.", "search": "The learned potential PET-MAD began 36 scans and 80 guesses with the bonds half made, and refined the lowest.", "known_errors": ["Against 9 binding energies of H, O and small molecules on Ru, Rh and Ir, derived from measurements, the mean absolute error was 0.33 eV (29% of the mean size) in rev-vdW-DF2, 0.49 (43%) in r²SCAN+rVV10, 0.33 (29%) in optB88-vdW and 0.29 (25%) in RPBE. In rev-vdW-DF2, all of them were too strong. RPBE's error is mostly that of NH₃ and two alkanes, which it binds too weakly or not at all. In rev-vdW-DF2, 7 differences between them of over 0.2 eV (0.61 on average) were 25% off, and 100% had the right sign. So rev-vdW-DF2 missed our pass mark (0.2 eV and 25%, with differences under 50% off and 85% right in sign). Trends between faces are barely tested. No measured case had a halogen, a precursor or a large ligand, or was on Mo or a compound.", "In all 26 whole reactions that were checked against tabulated enthalpies (of metal halides, carbonyls and RuO₄), all four methods put the way from the gaseous precursor to the film too far uphill, by a mean 1.6 to 1.9 eV a molecule (47% to 57% of the mean size). Their spread doesn't show this error, and how it's shared among the steps is unknown.", "A random 162 steps were searched again on PET-MAD alone, about three times as hard and from another seed. In rev-vdW-DF2 its top was over 0.1 eV lower (about 14% of a typical barrier) in 24, and that much higher in 11. Only 10 of the lower ones were converged saddles that lead to the products, and those were at most 0.5 eV lower.", "As a test of the program alone, VASP made r²SCAN+rVV10 single points on the same structures for 1099 steps of smaller fragments without spin. Its barriers differed from our DFT code's by a mean 0.004 eV (0.6% of their mean size), and by at most 0.03."], "outcome": "Its barrier is unknown, which doesn't show that the step is slow. The search with the potential found no path from these reactants to these products.", "reaction_energy_eV": {"rev-vdW-DF2": -1.37, "r²SCAN+rVV10": -1.34, "optB88-vdW": -1.35, "RPBE": -1.34, "range": "0.03 eV, 2% of their mean size (0.03 eV without RPBE)", "signs": "agree"}, "notes": ["IrF6* is taken as it lands from the gas, with no full bond from its Ir to the slab. A form with one may be much lower, and may be the one in which it lands on another face.", "SiF(CH3)3* is taken as it lands from the gas, with no full bond from its Si to the slab. A form with one may be much lower, and may be the one in which it lands on another face."], "run_times": ["a search for a fragment's poses with the learned potential PET-MAD (157 atoms): 1,086 s on 16 vCPUs (AMD EPYC).", "a search for a step's saddles with the learned potential PET-MAD (170 atoms): 7,537 s on 16 vCPUs (AMD EPYC)."]}